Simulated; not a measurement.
{"formula": "YTaO4", "space_group": "P2/c", "property": "an insulator's quasiparticle gap, as photoemission measures it", "method": {"name": "a repeat of G₀W₀, starting from the crystal as relaxed in r²SCAN", "program": "VASP 6.6.1", "settings": {"start": "r²SCAN"}, "as_run": ["G₀W₀ was repeated only on a coarser k-mesh and with the smaller bases, with no estimate of the repeat's own error. The corrections for finer meshes and for the largest basis are our DFT code's in both results, and are unchecked."], "by_quantity": ["band gap, least direct gap: G₀W₀ from r²SCAN"], "the_first_calculation_in_general": "One step of many-body perturbation theory corrects a starting functional's band edges for screened exchange and correlation. Excitons, phonons and spin–orbit coupling, which usually lower absorption edges, are left out. Started from r²SCAN it averaged 0.1 eV above 24 simple solids' measured gaps, and started from HSE06 0.3, scattering by 0.2. From r²SCAN, shallow filled d levels left gaps too narrow, by 1.4 eV in CuCl and 0.5 in ZnO, probably partly because our basis is incomplete. Our DFT code calculates the quasiparticle levels. Our own scripts extrapolate them in plane waves and k-points, interpolate the corrections onto the crystal's denser bands, and for heavy atoms may estimate spin–orbit coupling from its effect in r²SCAN."}, "caution": "Some of these results are doubtful; see the notes after them.", "structure": {"cell": {"a": 5.115, "b": 5.459, "c": 5.305, "beta": 96.46}, "sites": [["Y", "2e", 0, 0.234, 0.25], ["Ta", "2f", 0.5, 0.6947, 0.25], ["O", "4g", 0.2512, 0.0841, 0.5994], ["O", "4g", 0.2683, 0.4367, 0.9925]], "relaxed_in": "r²SCAN", "starting_structure": "a measured one from the Crystallography Open Database"}, "values": {"band_gap_by_G₀W₀_from_r²SCAN_in_eV": 6.32, "least_direct_gap_by_G₀W₀_from_r²SCAN_in_eV": 6.76, "excess_of_the_least_direct_gap_over_the_band_gap_by_G₀W₀_from_r²SCAN_in_eV": 0.44}, "notes_on_the_results": {"notes": ["VASP repeated G₀W₀ from r²SCAN on the ground state's structure, with its own PAW files, on 4 k-points. A band edge lies off that mesh, so the two codes are taken to differ there as they do on it. VASP also repeated the runs that extrapolate the basis, up to a cutoff of 165 eV in the screening, on a coarse mesh. The corrections for finer meshes and higher cutoffs are our DFT code's.", "Band gap by G₀W₀: 6.32 eV with VASP's runs in place of those of our DFT code, against 6.30 from our DFT code alone. The least direct gap is 6.76 eV, against 6.74.", "G₀W₀ was repeated only on a coarser k-mesh and with the smaller bases, with no estimate of the repeat's own error. The corrections for finer meshes and for the largest basis are our DFT code's in both results, and are unchecked."]}, "run_times": {"this_calculation": ["VASP, G₀W₀@r²SCAN quasiparticle energies with their ground state, 3 runs (12 atoms, 4 k-points): from 2.9 min (384 bands, 100 eV screening cutoff) to 5.4 min (752 bands, 165 eV screening cutoff) on 16 vCPUs (AMD EPYC), summing to 11 min."]}}